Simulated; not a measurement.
{"formula": "Cu3VTe4", "space_group": "P-43m", "property": "vacancy", "of": {"defect": "V vacancy", "charge": 0}, "method": {"name": "r²SCAN+rVV10 supercell, relaxed in a fixed cell", "program": "dft", "known_error": "In 25 pure metals the vacancy's energy was 0.3 eV from the measured one on average and up to 1.1 eV off, and five vacancies other than O's in compounds with a gap were 0.2 to 1.1 eV too low; no alloy or metallic compound was checked, and of magnetic compounds only two oxides, whose O vacancies were 0.3 and 0.9 eV too high."}, "notes": ["It is in a supercell of 64 atoms that repeats every 11.7 Å.", "In the compound the chemical potential of V is at most its element's, and wherever it is lower, the vacancy costs less by as much.", "Only the neutral defect was calculated, though in a crystal with a gap a charged one may cost less.", "The values leave out spin–orbit coupling.", "The remaining notes are on the crystal's structure and ground state.", "r²SCAN+rVV10 puts Cu's and Ag's filled d levels too high, so such a compound's gap is typically 0.6 to 1.1 eV too narrow, and can close."], "values": {"formation_energy_with_its_atom_put_in_its_element_eV": 3.51, "the_same_with_no_atom_moved_eV": 3.64, "element_as": "bcc V (space group Im-3m)", "change_of_net_moment_muB": 1.1}, "structure": {"cell": {"a": 5.846}, "sites": [["Cu", "3c", 0, 0.5, 0.5], ["V", "1b", 0.5, 0.5, 0.5], ["Te", "4e", 0.2467, 0.2467, 0.2467]], "relaxed_in": "r²SCAN+rVV10", "starting_structure": "a calculated one from the Materials Project"}, "ground_state": {"method": "r²SCAN+rVV10", "program": "dft", "energy_above_hull_meV_per_atom": 0, "magnetic_order": "none"}, "notes_on_the_results": {"notes": ["Relaxing moves the nearest atoms: 4 Te by 0.12 Å inwards; 6 Cu by 0.01 Å inwards.", "The crystal's gap in r²SCAN+rVV10 is 0.73 eV, and the vacancy leaves 5.0 empty states in it, about 0.2 eV above the valence band (from −0.5 to 0.3 eV in this cell).", "A learned potential (PET-OMat) gave DFT its first guess, and found no other low minimum by pushing the atoms around this vacancy. Three further starting structures for DFT had a new bond or two between the vacancy's anions, or one anion moved into the empty site. Those gave no clearly lower form."]}, "run_times": {"this_property": ["The learned potential PET-OMat, relaxations of a supercell with a vacancy (63 atoms, 1 defect position): 44 s on 16 vCPUs (AMD EPYC).", "r²SCAN+rVV10 relaxation in a fixed cell, 11 runs (2×2×2 k-mesh): from 29 s (63 atoms, 4 steps) to 3.8 min (63 atoms, spin-polarised, 7 steps) on 16 vCPUs (AMD EPYC), summing to 19 min.", "r²SCAN+rVV10 single point, 18 runs (63 atoms, spin-polarised): from 46 s to 2.4 min (both of those: 2×2×2 k-mesh) on 16 vCPUs (AMD EPYC), summing to 29 min.", "r²SCAN+rVV10 single point (8 atoms, 4×4×4 k-mesh): 3 s on 4 vCPUs (AMD EPYC 9R45).", "Together these used 13 vCPU-hours.", "Its runs, timed or not, include those on the perfect crystal, but not any shared ones behind its element's energy."]}}